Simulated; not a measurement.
{"material": "amorphous Hf₂Si₂O₅N₂", "defect": "S in place of O", "method": "These results are calculated by density functional theory, in the hybrid HSE06 unless a key names another functional. The film is modelled by 6 periodic cells, with no surface, which were chosen from 12 for a low energy, a wide gap and few dangling bonds. First the learned potential PET-MAD-S 1.6 quenched them from the melt at about 70 K/ps, with springs to keep hot anions from pairing. r²SCAN then aged each by keeping whichever of over 100 local disturbances lowered it, and r²SCAN+rVV10 relaxed it to zero stress. Plain r²SCAN then relaxed its atoms once more. Each site is a random O atom of a cell. The film only relaxes about the defect, and isn't melted or annealed with it, so an impurity that was there during growth may be bonded otherwise. Our plane-wave PAW DFT code relaxed each charge at fixed volume and spin, first in r²SCAN (500 eV) from distorted starts and from the neighbouring charges' structures, and then in HSE06 (450 eV) from the best of those, at Γ. Spin–orbit coupling and zero-point motion are left out. Charged cells have Kumagai and Oba's correction, and vertical levels that of Gake et al., both in our own code, with the film's dielectric constants from perturbation theory in r²SCAN, at Γ in one to three of its cells.", "known_error": "In our tests, mostly on vacancies, H and main-group guests in oxides and nitrides, a site's thermodynamic level in HSE06 moved by 0.05 eV in VASP at the same structures (root mean square), by 0.2 in a cell four times as large, and by 0.2 with 60% more starts, which moved a mean of six sites by 0.1. Most hardly moved, and a few by 1 eV or more. Those starts moved HSE06's vertical levels by 0.4 eV, and formation energies in both HSE06 and r²SCAN by 0.2, apart from two sites in Si₃N₄. Where we compared them, HSE06's gaps of such cells lay from about 1.5 eV under measured ones (SiO₂ and AlN) to about 1 over (Nb₂O₅), so whether a level near an edge is in a real film's gap isn't settled.", "check_against_measurements": "We found no measured level of an identified defect in an amorphous nitride. In HSE06, eleven vertical levels in amorphous oxides were 0.9 eV from measured absorption, photoemission and detrapping energies (root mean square), which misses our bar of 0.6, though an absorption also has the attraction that these leave out. The error in a change was 1.2 eV, against 2.1 for predicting none. HSE06's thermodynamic levels in two silicate glasses failed against redox potentials in melts: under 80% of pairs were in order, and changes were worse than predicting none. A melt compensates each charge and these cells don't, and the errors follow the defect's charge, by about 1 eV for each unit.", "definitions": "A level is the Fermi level at which two relaxed charges are equal in energy, whatever barrier lies between them. A vertical level keeps the atoms of its first charge, and has no attraction between electron and hole. Each method's edges are its own highest filled and lowest empty levels of the same cell with nothing added. They can be tail states, and they and the film's own traps can lie on the miscoordinated atoms that a fast quench leaves. U is the level at which a charge gains an electron less that at which it loses one. It is given only at sites where every carrier is on or beside the defect, so its mean needn't be the difference of the mean levels. A carrier counts as spread if under about half of it lies in a sphere of 15 atoms' volume. So small a cell can't hold a shallow, hydrogen-like state. A state with no unpaired electron is spin-restricted. Each method has its own state of each charge, which is the lowest that it found, except that one with a spread carrier has to be 0.7 eV lower to count, and one with a carrier trapped elsewhere 0.5 eV. Charges that weren't tried can be lower, as the film itself can trap further carriers. A bond is any contact within 0.45 Å of the covalent radii's sum that no third atom bridges at over 80°. Formation energies have the Fermi level at the method's own valence edge, and exchange atoms with orthorhombic S₈ and O₂ molecules. They leave out what the glass itself gained, where undoing the defect shows a gain. An atom's spin or share is that in its Voronoi cell.", "charges_tried": ["+2", "+1", "0", "−1"], "site": "1 of 6", "place_angstrom": [5.97, 8.06, 5.44], "bonds_of_the_O_that_was_there_in_r2scan": "Si at 1.64, Si at 1.67 Å", "the_host_cells_atoms_by_number_of_bonds_in_r2scan": {"Hf": {"5": 2, "6": 12, "7": 4, "8": 2}, "N": {"3": 13, "4": 7}, "O": {"2": 14, "3": 32, "4": 4}, "Si": {"4": 19, "5": 1}}, "structure_before_relaxing_made_from_the_r2scan_host": {"lattice_angstrom": [[10.863, -0.011, -0.057], [-0.015, 11.334, -0.1], [-0.055, -0.101, 10.907]], "positions_angstrom": {"Hf1": [5.56, 5.99, 1.09], "Hf2": [10.49, 3.2, 0.88], "Hf3": [9.52, 10.22, 4.13], "Hf4": [1.74, 9.05, 3.22], "Hf5": [0.62, 1.36, 3.34], "Hf6": [0.44, 8.53, 8.6], "Hf7": [5.23, 2.88, 7.37], "Hf8": [8.93, 10.75, 7.78], "Hf9": [5.59, 2.89, 0.11], "Hf10": [8.07, 7.49, 9.51], "Hf11": [2.62, 6.98, -0.05], "Hf12": [9.38, 11.02, 0.49], "Hf13": [0.85, 6.94, 5.87], "Hf14": [4.26, 0.03, 8.98], "Hf15": [10.67, 5.39, 9.51], "Hf16": [6.47, 11.1, 5.69], "Hf17": [3.27, 2.99, 2.27], "Hf18": [4.59, 8.29, 8.82], "Hf19": [2.56, 3.46, 9.36], "Hf20": [7.2, 9.18, 2.26], "N21": [7.0, 2.75, 9.11], "N22": [5.1, 4.14, 2.03], "N23": [2.23, 5.58, 9.17], "N24": [4.67, 9.85, 10.13], "N25": [9.68, 6.85, 2.06], "N26": [2.04, 5.26, 6.29], "N27": [10.22, 7.36, 10.27], "N28": [6.91, 11.38, 7.78], "N29": [9.02, 3.53, 5.25], "N30": [5.99, 0.71, 10.44], "N31": [1.25, 2.93, 7.61], "N32": [9.37, 4.76, 0.18], "N33": [6.93, 4.03, 6.92], "N34": [4.03, 9.88, 7.51], "N35": [10.29, 5.86, 4.64], "N36": [5.71, 10.43, 1.79], "N37": [9.92, 0.91, 4.51], "N38": [3.99, 7.01, 7.16], "N39": [10.77, 8.49, 4.27], "N40": [1.44, 8.73, 6.78], "O41": [4.52, 6.98, 10.51], "O42": [7.49, 5.12, 2.25], "O43": [2.63, 1.54, 3.88], "O44": [8.59, 0.45, 9.8], "O45": [7.48, 9.78, 0.13], "O46": [3.98, 4.35, 7.9], "O47": [4.36, 6.35, 4.48], "O48": [6.58, 3.48, 4.19], "O49": [6.21, 7.43, 2.85], "O50": [7.31, 10.29, 3.91], "O51": [8.21, 5.63, 8.79], "O52": [10.8, 1.52, 9.41], "O53": [7.52, 6.92, 0.5], "O54": [7.28, 5.79, 4.95], "O55": [7.12, 2.6, 1.53], "O56": [4.32, 2.18, 9.01], "O57": [5.87, 4.69, 10.51], "O58": [2.36, 0.46, 9.53], "O59": [0.76, 3.68, 10.27], "O60": [2.21, 8.35, 9.6], "O61": [2.5, 11.21, 5.72], "O62": [3.27, 2.7, 5.91], "O63": [0.99, 5.91, 0.66], "O64": [4.84, 1.06, 6.47], "O65": [6.5, 8.06, 8.6], "O66": [8.31, 7.91, 4.08], "O67": [3.19, 10.23, 2.58], "O68": [10.83, 6.69, 7.71], "O69": [9.93, 1.3, 1.49], "O70": [3.46, 3.32, 0.24], "O71": [1.38, 2.49, 1.76], "O72": [0.21, 10.65, 8.16], "O73": [9.12, 9.87, 2.11], "O74": [4.37, 1.33, 1.89], "O75": [9.16, 8.94, 8.51], "O76": [7.44, 1.4, 5.53], "O77": [3.6, 6.52, 1.88], "O78": [3.47, 8.83, 5.09], "O79": [0.75, 3.29, 4.92], "O80": [4.76, 11.59, 4.2], "O81": [8.56, 10.22, 5.97], "O82": [10.22, 3.71, 2.81], "O83": [2.68, 4.52, 3.42], "O84": [9.56, 3.7, 8.35], "O85": [0.22, 10.55, 10.66], "O86": [1.2, 8.28, 1.44], "O87": [1.98, 7.05, 3.89], "O88": [0.59, 10.74, 3.11], "O89": [9.6, 1.49, 7.09], "Si90": [9.81, 7.2, 3.74], "Si91": [3.15, 6.04, 3.4], "Si92": [1.84, 3.57, 6.14], "Si93": [4.4, 7.53, 5.61], "Si94": [0.8, 0.15, 9.53], "Si95": [2.78, 9.71, 6.39], "Si96": [9.0, 1.84, 5.51], "Si97": [4.45, 11.24, 2.57], "Si98": [10.89, 7.21, 0.93], "Si99": [6.84, 7.2, 4.36], "Si100": [6.62, 3.7, 2.58], "Si101": [10.59, 2.44, 8.05], "Si102": [8.58, 5.79, 1.21], "Si103": [3.05, 5.69, 7.61], "Si104": [5.96, 10.59, 0.13], "Si105": [7.14, 1.05, 9.25], "Si106": [7.87, 4.06, 8.36], "Si107": [10.3, 4.21, 4.35], "Si108": [3.53, 1.07, 5.26], "Si109": [7.45, 4.24, 5.35], "S110": [5.97, 8.06, 5.44]}}, "gap_in_hse06_ev": 4.63, "gap_in_r2scan_ev": 3.72, "levels": [{"charges": "+2/+1", "above_valence_edge_in_hse06_ev": 0.64, "below_conduction_edge_in_hse06_ev": 3.99, "above_valence_edge_in_r2scan_ev": -0.14, "notes_on_hse06": ["Here a carrier lies mainly on the film's atoms beyond the defect's first neighbours at charge +2 and +1, in a trap that the film has anyway or that the defect made."]}, {"charges": "+1/0", "above_valence_edge_in_hse06_ev": 0.81, "below_conduction_edge_in_hse06_ev": 3.83, "above_valence_edge_in_r2scan_ev": 0.28, "notes_on_hse06": ["Here a carrier lies mainly on the film's atoms beyond the defect's first neighbours at charge +1, in a trap that the film has anyway or that the defect made."]}, {"charges": "0/−1", "above_valence_edge_in_hse06_ev": 4.15, "below_conduction_edge_in_hse06_ev": 0.48, "above_valence_edge_in_r2scan_ev": 3.49, "notes_on_hse06": ["Here a carrier lies mainly on the film's atoms beyond the defect's first neighbours at charge −1, in a trap that the film has anyway or that the defect made."]}], "states_in_hse06": [{"charge": "+2", "unpaired_electrons": 0, "carriers": "some trapped elsewhere in the film", "lowest_of_the_charges_tried_at_fermi_levels": "below 0.64 eV", "formation_energy_in_r2scan_ev": 3.39, "correction_included_in_hse06_ev": 0.78, "bonds_of_the_added_S": "Si at 2.11, Si at 2.12, Hf at 2.88 Å", "new_bonds_between_anions": ["N38–N40 at 1.57 Å"], "trapped_pairs": [{"what": "two holes, in a new bond", "mainly_on": [{"atom": "N38", "from_the_added_atom_angstrom": 3.3, "bonds": "N at 1.57, Si at 1.81, Si at 1.83, Hf at 2.47 Å"}, {"atom": "N40", "from_the_added_atom_angstrom": 4.3, "bonds": "N at 1.57, Si at 1.80, Hf at 2.26, Hf at 2.38 Å"}]}], "other_minima": [{"uncorrected_energy_over_this_in_hse06_ev": 0.53, "unpaired_electrons": 2}, {"uncorrected_energy_over_this_in_hse06_ev": 0.7, "unpaired_electrons": 2}], "unpaired_electrons_tried_in_either_method": [0, 2], "starts": {"HSE06": 3, "r²SCAN": 12}, "largest_force_ev_per_angstrom": 0.043, "relaxed_positions_of_atoms_that_moved_over_0.15_angstrom": {"Hf6": [0.41, 8.44, 8.78], "Hf7": [5.16, 3.07, 7.32], "Hf14": [4.39, 0.14, 8.88], "Hf18": [4.44, 8.38, 8.97], "N23": [2.04, 5.55, 9.2], "N34": [4.26, 9.92, 7.44], "N38": [3.18, 7.41, 7.08], "N40": [1.99, 8.43, 6.99], "O46": [3.99, 4.66, 7.82], "O52": [10.83, 1.3, 9.19], "O54": [7.35, 5.75, 4.82], "O56": [4.26, 2.32, 8.95], "O58": [2.43, 0.38, 9.37], "O59": [0.64, 3.52, 10.21], "O61": [2.5, 11.29, 5.87], "O63": [0.98, 5.76, 0.76], "O65": [6.32, 7.85, 8.79], "O72": [0.38, 10.4, 7.96], "O75": [9.12, 8.98, 8.65], "O78": [3.41, 9.0, 4.99], "O83": [2.77, 4.5, 3.55], "O85": [0.23, 10.41, 10.44], "Si93": [4.17, 7.66, 5.59], "Si94": [0.9, -0.01, 9.33], "Si95": [2.95, 9.83, 6.42], "Si103": [2.76, 5.72, 7.64], "S110": [6.16, 8.24, 5.97]}}, {"charge": "+1", "unpaired_electrons": 1, "carriers": "some trapped elsewhere in the film", "lowest_of_the_charges_tried_at_fermi_levels": "above 0.64 eV and below 0.81 eV", "formation_energy_in_r2scan_ev": 3.26, "correction_included_in_hse06_ev": 0.25, "bonds_of_the_added_S": "Si at 2.11, Si at 2.12, Hf at 2.82 Å", "atoms_with_most_spin": [{"atom": "N40", "spin": 0.8, "from_the_added_atom_angstrom": 4.8, "bonds": "Si at 1.75, Hf at 2.21, Hf at 2.24 Å"}, {"atom": "N38", "spin": 0.1, "from_the_added_atom_angstrom": 3.1, "bonds": "Si at 1.69, Si at 1.69, Hf at 2.25 Å"}], "unpaired_electrons_tried_in_either_method": [1], "starts": {"HSE06": 2, "r²SCAN": 13}, "largest_force_ev_per_angstrom": 0.04, "relaxed_positions_of_atoms_that_moved_over_0.15_angstrom": {"Hf6": [0.36, 8.51, 8.76], "Hf18": [4.44, 8.31, 8.91], "N38": [3.58, 7.14, 7.19], "O65": [6.35, 7.92, 8.78], "O83": [2.8, 4.51, 3.52], "Si93": [4.22, 7.59, 5.69], "Si103": [2.9, 5.66, 7.66], "S110": [6.19, 8.33, 5.91]}}, {"charge": "0", "unpaired_electrons": 0, "lowest_of_the_charges_tried_at_fermi_levels": "above 0.81 eV and below 4.15 eV", "formation_energy_in_r2scan_ev": 3.54, "bonds_of_the_added_S": "Si at 2.11, Si at 2.13, Hf at 2.79 Å", "unpaired_electrons_tried_in_either_method": [0], "starts": {"HSE06": 1, "r²SCAN": 9}, "largest_force_ev_per_angstrom": 0.031, "relaxed_positions_of_atoms_that_moved_over_0.15_angstrom": {"Hf14": [4.14, 0.04, 9.09], "Hf18": [4.46, 8.32, 8.92], "N34": [3.86, 9.92, 7.62], "N38": [3.81, 7.05, 7.25], "O58": [2.28, 0.56, 9.66], "O65": [6.39, 8.06, 8.8], "O83": [2.84, 4.51, 3.53], "Si93": [4.25, 7.59, 5.73], "S110": [6.22, 8.37, 5.89]}}, {"charge": "−1", "unpaired_electrons": 1, "carriers": "some trapped elsewhere in the film", "lowest_of_the_charges_tried_at_fermi_levels": "above 4.15 eV", "formation_energy_in_r2scan_ev": 7.03, "correction_included_in_hse06_ev": 0.03, "bonds_of_the_added_S": "Si at 2.10, Si at 2.13, Hf at 2.77 Å", "atoms_with_most_spin": [{"atom": "Hf7", "spin": 0.4, "from_the_added_atom_angstrom": 5.9, "bonds": "O at 2.08, O at 2.10, O at 2.10, N at 2.14, N at 2.35, O at 2.59 Å"}, {"atom": "Hf14", "spin": 0.13, "from_the_added_atom_angstrom": 4.7, "bonds": "N at 2.04, N at 2.06, O at 2.08, O at 2.15, N at 2.34, O at 2.69, N at 2.90 Å"}], "other_minima": [{"uncorrected_energy_over_this_in_hse06_ev": 0.31, "unpaired_electrons": 1}, {"uncorrected_energy_over_this_in_hse06_ev": 0.54, "unpaired_electrons": 1, "carriers": "on or beside the defect"}], "unpaired_electrons_tried_in_either_method": [1], "starts": {"HSE06": 4, "r²SCAN": 13}, "largest_force_ev_per_angstrom": 0.021, "relaxed_positions_of_atoms_that_moved_over_0.15_angstrom": {"Hf7": [5.29, 2.78, 7.48], "Hf18": [4.44, 8.34, 8.91], "N38": [3.83, 7.01, 7.25], "O56": [4.24, 2.25, 9.18], "O65": [6.38, 8.01, 8.79], "O70": [3.41, 3.46, 0.31], "O83": [2.81, 4.51, 3.54], "Si93": [4.25, 7.56, 5.73], "S110": [6.22, 8.36, 5.89]}}]}